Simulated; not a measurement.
{"formula": "SrCa2P2", "space_group": "P-3m1", "property": "point defect", "of": {"defect": "S on P's site"}, "method": {"name": "HSE06 supercell at one k-point, with the atoms held where r²SCAN+rVV10 left them after a search in PBEsol, and corrected for its size", "program": "VASP 6.6.1, with our DFT code for the band gap and the permittivities, and pydefect 0.10.1 for the correction"}, "notes": ["Charges from +1 to −1 were calculated, in a supercell of 50 atoms whose images lie 11.0 Å apart. There, at one mean-value k-point, away from Γ, VASP relaxed ten defect structures with PBEsol, and then, with r²SCAN+rVV10, the best at each charge that the defect held. A relaxation stops, often at its first step in the second functional, once it is predicted to gain under 4 meV more in the first or 8 meV in the second, and that gain is counted. One that runs out of steps may have up to 50 meV left. The size correction (after Kumagai and Oba) uses a static permittivity of 12.0 to 14.9 by axis.", "Only the nearest neighbours are listed, so longer bonds may be left out.", "A shallow level's depth isn't the hybrid's own, since the model takes its mass and permittivity from the study in r²SCAN.", "The remaining notes are on the crystal's structure and ground state.", "The gap in r²SCAN+rVV10 is typically 20 to 30% too narrow, by our tests."], "caution": "Some of these results are doubtful; see the notes after them.", "values": {"host_band_gap_eV": 2.32, "stable_charges": [1, 0], "transition_levels": [{"charges": "+1/0", "above_valence_band_eV": 2.26, "below_conduction_band_eV": 0.06, "kind": "shallow donor"}]}, "structure": {"cell": {"a": 4.689, "c": 7.435}, "sites": [["Sr", "1a", 0, 0, 0], ["Ca", "2d", "1/3", "2/3", 0.3532], ["P", "2d", "1/3", "2/3", 0.7555]], "relaxed_in": "r²SCAN+rVV10", "starting_structure": "a calculated one from the Alexandria database"}, "ground_state": {"method": "r²SCAN+rVV10", "program": "our DFT code", "energy_above_hull_meV_per_atom": 0, "magnetic_order": "none"}, "notes_on_the_results": {"notes": ["VASP then ran HSE06 on two of the defect's structures and on the perfect cell, with the atoms held. Those are the states that were stable in r²SCAN or might become so, and the hybrid hasn't tested any other charge. The valence-band top is the perfect cell's highest level, moved by r²SCAN's step from its k-point to the true top, and the gap of 2.3 eV is HSE06's by our DFT code.", "As the Fermi level rises through the gap, the defect's charge goes from +1 to 0. (+1/0) is shallow: no deeper state of its electron was found, and a hydrogen-like model with a calculated band mass of 0.75 free-electron masses binds it by roughly 0.061 eV. No negative state was found to be stable in the gap.", "Counting from the valence-band top, the study from r²SCAN+rVV10's energies, in the same gap, has (+1/0) shallow, about 0.061 eV from the conduction-band bottom by a hydrogen-like model.", "At a charge of +1, it has 4 Ca at 2.81 to 2.95 Å and 3 Sr at 3.43 Å, where P had 4 Ca at 2.83 to 2.99 Å and 3 Sr at 3.26 Å.", "In HSE06 some of the charge is in a band at a charge of 0, so that state is left out.", "At a charge of −1 the extra electrons spread widely from each of the search's usual starting structures that settled in PBEsol, whose conduction band lies too low. So four distorted starting structures were relaxed again at a k-point where that band lies 0.22 eV higher. None gave a settled structure with those electrons localised in the gap. A DX centre isn't ruled out.", "These further numbers aren't settled. A state at a charge of 0 isn't counted, since some of the charge is in a band. If it is counted, then by HSE06's own states, at +1 and 0, (+1/0) lies 0.06 eV below the conduction-band bottom. The energy of so spread an electron depends on the cell. At its one k-point, the perfect crystal's lowest empty level lies 0.19 eV above the conduction-band bottom, and the electron gains up to 0.09 eV by exchange with itself."], "on_the_method": {"known_error": "Twenty donors' levels were 0.13 eV from measured ones on average, but the eight deeper than 0.1 eV were 0.3 off and the worst 1.2."}}, "run_times": {"this_property": ["Our DFT code, r²SCAN single point, 2 runs (5 atoms): 5 s (75 k-points) and 7 s (320 k-points) on 4 vCPUs (AMD EPYC).", "Our DFT code, r²SCAN single point with band energies, 2 runs (5 atoms, 75 k-points): 5 s (bands at 21 k-points) and 9 s (bands at 68 k-points) on 4 vCPUs (AMD EPYC).", "Our DFT code, HSE06 single point with band energies (5 atoms, 75 k-points, bands at 4 k-points): 29 s on 16 vCPUs (AMD EPYC).", "Our DFT code, r²SCAN single point with band energies (5 atoms, 144 k-points, bands at 4 k-points): 7 s on 4 vCPUs (AMD EPYC).", "Our DFT code, r²SCAN DFPT Γ-point phonons, permittivity and Born charges with their ground state (5 atoms, 144 k-points, further k-points of its own for the field's response): 12 s on 16 vCPUs (AMD EPYC).", "pydefect, finite-size charge corrections, 10 runs: 2 to 3 s each on 4 vCPUs (AMD EPYC), summing to 21 s.", "Its runs, timed or not, include those on the perfect crystal, and the semilocal search for the defect's structures."]}}